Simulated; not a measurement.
{"formula": "Ba3Ca", "space_group": "P4/mmm", "property": "magnetic moments under pressure", "method": {"name": "r²SCAN, from cells of slightly less and more volume with the shape and atoms relaxed, at 0 K", "program": "dft", "known_error": "In our tests of r²SCAN on three strongly magnetic metals, the net moment's fall with pressure was within 12% of the measured one in two of them, but three times too small in YFe₂, and in 29 crystals whose d ln m/d ln V was 1 or more, another meta-GGA found no magnetic order in half, and typically differed by a factor of two in the rest."}, "caution": "Some of these results are doubtful; see the notes after them.", "values": {"log_moment_slope_with_log_volume": null, "hydrostatic_bulk_modulus_GPa": 9.0}, "structure": {"cell": {"a": 5.015, "c": 9.55}, "sites": [["Ba", "1a", 0, 0, 0], ["Ba", "2h", 0.5, 0.5, 0.2705], ["Ca", "1b", 0, 0, 0.5]], "relaxed_in": "r²SCAN", "starting_structure": "a calculated one from the Alexandria database"}, "ground_state": {"method": "r²SCAN", "program": "dft", "energy_above_hull_meV_per_atom": 19, "magnetic_order": "ferromagnetic"}, "notes_on_the_results": {"notes": ["With 2% less and more volume (steps of 0.02 in ln V), and the shape and atoms relaxed, in the same magnetic order, the pressure changes by +0.20 and −0.17 GPa, which is a bulk modulus of 9.0 GPa. Each 1% of volume changes a by 0.28% and c by 0.44%.", "The integral of the spin density's size, which is 0.41 μB per atom, changes by −0.99% when squeezed and by +0.37% when stretched. Those make no single slope, as where the spin state changes. The squeezed side alone gives a d ln m/d ln V of 0.49 and the stretched side 0.19, and neither counts as a result.", "Its elastic constants didn't settle whether the structure is mechanically stable, and these results are for it with its symmetry kept.", "The remaining notes are on the crystal's structure and ground state.", "DFT often gives a metal weak moments that the real one lacks, so this one's may not be real."]}, "run_times": {"this_property": ["r²SCAN relaxation in a fixed cell, 7 runs (4 atoms, 968 k-points, spin-polarised): from 25 s (1 step) to 37 s (2 steps) on 16 vCPUs (AMD EPYC), summing to 3.5 min."]}}